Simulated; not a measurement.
{"formula": "CrNi2B4", "space_group": "Immm", "property": "magnetic moments under pressure", "method": {"name": "r²SCAN, from cells of slightly less and more volume with the shape and atoms relaxed, at 0 K", "program": "dft", "known_error": "In our tests of r²SCAN on three strongly magnetic metals, the net moment's fall with pressure was within 12% of the measured one in two of them, but three times too small in YFe₂, and in 29 crystals whose d ln m/d ln V was 1 or more, another meta-GGA found no magnetic order in half, and typically differed by a factor of two in the rest."}, "notes": ["The remaining notes are on the crystal's structure and ground state.", "r²SCAN puts the magnetic metals Cr, Fe and Co too low in energy beside many of their compounds, so one that has been made can seem unstable, most of all where that element is among its competing phases.", "r²SCAN can give a metal moments that are too large, or that the real one lacks, and can choose the wrong order."], "values": {"log_moment_slope_with_log_volume": 2.08, "hydrostatic_bulk_modulus_GPa": 254}, "structure": {"cell": {"a": 2.99, "b": 2.946, "c": 12.463}, "sites": [["Cr", "2a", 0, 0, 0], ["Ni", "4j", 0.5, 0, 0.3109], ["B", "4i", 0, 0, 0.4308], ["B", "4j", 0.5, 0, 0.1437]], "relaxed_in": "r²SCAN", "starting_structure": "a calculated one, made by putting other elements into a structure from the Materials Project or the Crystallography Open Database and relaxing it with the learned potential PET-OMat"}, "ground_state": {"method": "r²SCAN", "program": "dft", "energy_above_hull_meV_per_atom": 11, "magnetic_order": "antiferromagnetic"}, "notes_on_the_results": {"notes": ["With 2% less and more volume (steps of 0.02 in ln V), and the shape and atoms relaxed, in the same magnetic order, the pressure changes by +5.30 and −4.85 GPa, which is a bulk modulus of 254 GPa. Each 1% of volume changes a by 0.47%, b by 0.27% and c by 0.26%.", "The integral of the spin density's size, which is 0.33 μB per atom, changes by −4.17% when squeezed and by +4.15% when stretched, so d ln m/d ln V is 2.08."]}, "run_times": {"this_property": ["r²SCAN relaxation in a fixed cell, 7 runs (14 atoms, 768 k-points, spin-polarised): from 22 s (1 step) to 54 s (4 steps) on 16 vCPUs (AMD EPYC), summing to 4.4 min."]}}